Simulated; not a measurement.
{"formula": "BaNb2O3(AsO4)2", "space_group": "R-3m", "property": "Seebeck coefficient against doping and temperature", "of": {"carriers": "holes"}, "method": {"name": "Boltzmann equation at a constant relaxation time, on HSE06's bands with spin–orbit coupling, as our own script fitted them to its levels and r²SCAN's", "program": "The DFT code and BoltzTraP2 26.3.1", "known_error": "In our only tests with gaps over 1 eV in r²SCAN, on three oxides and TiCoSb, whose gaps reach 2.2 eV, it fell short of all 14 measured coefficients, typically by a third."}, "notes": ["BoltzTraP2 interpolated the bands from 126 k-points that symmetry leaves distinct, and misses further points near the edges by about 2 meV.", "Each mass is that of one parabolic band with as many holes and the same conductivity or Seebeck coefficient.", "The values without an axis are for grains of all orientations side by side.", "While one sign of carrier conducts, the coefficient depends on how the relaxation time changes with energy, and not on its length. The second set of values has scattering in proportion to the density of states, which in doped crystals missed measurements by more, nearly always falling short, and sometimes had the wrong sign.", "Doping only moves the Fermi level in the static crystal's bands, which is crude at 10²¹ per cm³. Phonon drag and polarons are left out, and whether the crystal can be so doped or so heated isn't calculated.", "The remaining notes are on the crystal's structure and ground state.", "The gap in r²SCAN is typically 20 to 30% too narrow, by our tests."], "caution": "Some of these results are doubtful; see the notes after them.", "structure": {"cell": {"a": 5.463, "c": 28.889}, "sites": [["Ba", "3a", 0, 0, 0], ["Nb", "6c", 0, 0, 0.1304], ["As", "6c", 0, 0, 0.3977], ["O", "6c", 0, 0, 0.3406], ["O", "9d", 0.5, 0, 0.5], ["O", "18h", 0.1652, 0.8348, 0.0844]], "relaxed_in": "r²SCAN", "starting_structure": "a calculated one, made by putting other elements into a structure from the Materials Project or the Crystallography Open Database and relaxing it with the learned potential PET-OMat"}, "values": {"net_doping_per_cm3": [1e+18, 1e+19, 1e+20, 1e+21], "seebeck_coefficient_microvolt_per_K": {"300 K": [753, 554, 357, 160], "600 K": [804, 605, 407, 208], "900 K": [840, 642, 444, 246]}, "seebeck_coefficient_with_scattering_by_density_of_states_microvolt_per_K": {"300 K": [667, 469, 278, 123], "600 K": [790, 591, 394, 208], "900 K": [839, 641, 443, 248]}, "seebeck_coefficient_by_axis_microvolt_per_K": {"a": {"300 K": [750, 552, 354, 159], "600 K": [809, 611, 412, 215], "900 K": [850, 652, 454, 257]}, "c": {"300 K": [757, 558, 360, 163], "600 K": [795, 597, 398, 196], "900 K": [823, 625, 426, 227]}}, "conductivity_over_relaxation_time_1e18_per_ohm_m_s": {"300 K": [0.0082, 0.082, 0.81, 7.2], "600 K": [0.0052, 0.052, 0.51, 4.7], "900 K": [0.0041, 0.041, 0.4, 3.8]}, "conductivity_over_relaxation_time_by_axis_1e18_per_ohm_m_s": {"a": {"300 K": [0.0075, 0.075, 0.74, 6.5], "600 K": [0.0048, 0.048, 0.47, 4.4], "900 K": [0.0039, 0.039, 0.39, 3.7]}, "c": {"300 K": [0.0096, 0.096, 0.95, 8.5], "600 K": [0.006, 0.06, 0.59, 5.4], "900 K": [0.0044, 0.044, 0.44, 4.1]}}, "fermi_level_below_the_valence_band_top_eV": {"300 K": [-0.16, -0.1, -0.04, 0.03], "600 K": [-0.38, -0.26, -0.14, -0.02], "900 K": [-0.62, -0.44, -0.26, -0.07]}, "conductivity_mass_in_electron_masses": {"300 K": [3.4, 3.4, 3.5, 3.9], "600 K": [5.4, 5.4, 5.5, 6.0], "900 K": [7.0, 7.0, 7.0, 7.4]}, "seebeck_mass_in_electron_masses": {"300 K": [7.5, 7.5, 7.4, 6.7], "600 K": [5.5, 5.5, 5.5, 5.1], "900 K": [4.9, 4.9, 4.9, 4.7]}, "highest_power_factor_over_relaxation_time_1e10_W_per_m_K2_s": {"300 K": 19, "600 K": 20, "900 K": 23}, "doping_at_that_power_factor_per_cm3": {"300 K": 7e+20, "600 K": 1e+21, "900 K": 1e+21}, "seebeck_coefficient_at_that_power_factor_microvolt_per_K": {"300 K": 187, "600 K": 208, "900 K": 246}, "gap_of_these_bands_eV": 3.61}, "ground_state": {"method": "r²SCAN", "program": "dft", "energy_above_hull_meV_per_atom": 9, "magnetic_order": "none"}, "notes_on_the_results": {"notes": ["The bands are r²SCAN's, corrected by a fit to HSE06's own levels at 47 k-points. Near the edges the fit misses a point that is left out of it by about 8 meV, on average.", "The bands have a gap of 3.61 eV, against a gap of 2.56 eV in r²SCAN with spin–orbit coupling.", "Within 0.3 eV of their top, the valence bands have maxima at Γ (one valley), at Γ (one valley, 0.03 eV lower), at Γ (one valley, 0.13 eV lower) and at the zone-boundary point k = (0, 0, 1.5) (one valley, shared by 2 bands, 0.28 eV lower). Here k is in the reciprocal axes of the conventional cell. Near the valence band's top the fit misses one of HSE06's own levels by 26 meV, so a valley there may be only the fit's, and the holes' masses and coefficients may be well off. Valleys with a barrier of under 15 meV between them count as one.", "The highest power factor is sought among the dopings of 10¹⁷ to 10²¹ per cm³ that give the coefficient the carriers' own sign, and leave the Fermi level within 0.5 eV of the gap. At 600 and 900 K it is still rising at one of those limits."]}, "run_times": {"this_property": ["r²SCAN+SOC single point with band energies, 5 runs (16 atoms, 49 k-points): from 8 s (bands at 5 k-points) to 53 s (bands at 64 k-points) on 16 vCPUs, summing to 95 s.", "Gaussian-process model of a hybrid's correction to the bands, 4 runs: 1 to 3 s each on 4 vCPUs (AMD EPYC), summing to 7 s.", "HSE06+SOC single point with band energies, 4 runs (16 atoms, 25 k-points, light settings): from 2.5 min (bands at 9 k-points) to 3.9 min (bands at 12 k-points) on 16 vCPUs (Intel Xeon), summing to 13 min.", "BoltzTraP2, band interpolation and Boltzmann transport (16 atoms, 14 bands, 126 irreducible k-points): 6 s on 4 vCPUs (AMD EPYC).", "BoltzTraP2, band interpolation and search for valleys (16 atoms, 14 bands, 126 irreducible k-points): 3 s on 4 vCPUs (AMD EPYC).", "Together these used 3.8 vCPU-hours."]}}